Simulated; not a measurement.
{"formula": "TlPaBr6", "space_group": "C2/m", "property": "spin–orbit splittings at the band edges", "method": {"name": "r²SCAN with spin–orbit coupling", "program": "dft", "known_error": "In our tests on 11 semiconductors with no atom heavier than tellurium, r²SCAN's split-off energies were typically 5% under the measured ones (in Carrier and Wei, arXiv:cond-mat/0403409), while its gaps are usually too narrow, and its spin splittings have had only one test against measurement (Sakano et al., arXiv:1205.3005)."}, "notes": ["The bands, and so the gap, were made self-consistent with spin–orbit coupling, with no atom moved.", "The crystal has an inversion, which with time reversal keeps every level twofold, so no band's spins are split.", "Coordinates of k are in the reciprocal axes of the conventional cell.", "The remaining notes are on the crystal's structure and ground state.", "Few compounds of Pa have been made, so a missing competing phase is likelier than usual.", "Where empty 5f levels set the gap, that in r²SCAN+rVV10 can be far narrower than a hybrid functional's, and we haven't tested it against measurement.", "With spin–orbit coupling a gap in r²SCAN+rVV10 is usually too narrow, so it needn't be nearer the real one than the gap without."], "caution": "The crystal's structure or ground state is in some doubt; see the notes after the results.", "values": {"r²SCAN_gap_without_the_coupling_eV": 2.19, "r²SCAN_gap_with_the_coupling_eV": 2.01, "valence_top_at": "zone-boundary point k = (0, 0, 0.5)", "conduction_bottom_at": "Γ", "valence_spin_splitting_meV": 0, "valence_spin_splitting_coefficient_α_eV_Å": 0, "conduction_spin_splitting_meV": 0, "conduction_spin_splitting_coefficient_α_eV_Å": 0}, "structure": {"cell": {"a": 7.941, "b": 11.09, "c": 6.864, "beta": 104.37}, "sites": [["Tl", "2a", 0, 0, 0], ["Pa", "2d", 0, 0.5, 0.5], ["Br", "4i", 0.2228, 0, 0.6603], ["Br", "8j", 0.1561, 0.3286, 0.7654]], "relaxed_in": "r²SCAN+rVV10", "starting_structure": "a calculated one from the Alexandria database"}, "ground_state": {"method": "r²SCAN+rVV10", "program": "dft", "energy_above_hull_meV_per_atom": 0, "magnetic_order": "none"}, "notes_on_the_results": {"notes": ["Without the coupling, the conduction edge at the zone-boundary point k = (0.5, 0.5, −0.5) has three levels within 277 meV. With it, the second pair of levels there lies 306 meV higher than the first, and the third 399 meV higher. The closest fit to one threefold level has a split-off energy of 238 meV. That doesn't count as a value, since they may be unrelated f levels of Pa.", "Without the coupling, the valence edge isn't a threefold level that lies clear of the other bands, so it gets no split-off energy.", "The remaining notes are on the crystal's structure and ground state.", "The crystal's relaxation moved far from the starting structure."]}, "run_times": {"this_property": ["r²SCAN single point, 2 runs (8 atoms): 8 s (36 k-points) and 19 s (144 k-points) on 4 vCPUs (Intel Xeon).", "r²SCAN single point with band energies, 2 runs (8 atoms, 36 k-points): 15 s (bands at 31 k-points) and 24 s (bands at 80 k-points) on 4 vCPUs (Intel Xeon).", "r²SCAN+SOC single point with band energies (8 atoms, 36 k-points, with a search for the band edges over many further k-points): 9 s on 16 vCPUs (Intel Xeon).", "Together these used 6.8 vCPU-minutes."]}}